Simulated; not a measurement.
{"formula": "KAg2TaSe4", "space_group": "Ama2", "property": "electric field gradients and quadrupole couplings", "method": {"name": "r²SCAN+rVV10", "program": "dft", "known_error": "In our tests on 74 crystals, 83 quadrupole couplings of various elements lay typically 10% from the measured ones, and within 25% four times in five, though small ones can be far off."}, "notes": ["The gradients are for atoms at rest. Vzz is the tensor's principal value of largest size. A coupling is the size of eQVzz/h, for the isotope's tabulated quadrupole moment Q (Stone, IAEA, INDC(NDS)-0833, 2021). A site's number counts its element's sites in the structure's order.", "Spin–orbit coupling is left out, which can move the gradients at and beside Ta. In our tests it moved some heavy elements' by next to nothing, and Bi's in Bi₂Se₃ by over half.", "The remaining notes are on the crystal's structure and ground state.", "r²SCAN+rVV10 puts Cu's and Ag's filled d levels too high, so such a compound's gap is typically 0.6 to 1.1 eV too narrow, and can close."], "caution": "Some of these results are doubtful; see the notes after them.", "structure": {"cell": {"a": 7.849, "b": 19.693, "c": 6.033}, "sites": [["K", "4b", 0.25, 0.1855, 0], ["Ag", "4a", 0, 0, 0.2824], ["Ag", "4b", 0.25, 0.3803, 0.2242], ["Ta", "4b", 0.25, 0.3839, 0.7231], ["Se", "4b", 0.25, 0.2808, 0.51], ["Se", "4b", 0.25, 0.4861, 0.4876], ["Se", "8c", -0.008, 0.3785, 0.949]], "relaxed_in": "r²SCAN+rVV10", "starting_structure": "a calculated one from the Materials Project"}, "values": {"sites": {"K": {"Vzz_1e21_V_per_m2": -0.93, "asymmetry": 0.63, "Vzz_axis": "towards a neighbouring Se", "isotope": "39K", "quadrupole_coupling_size_MHz": 1.36, "highest_NQR_line_MHz": 0.722}, "Ag1": {"Vzz_1e21_V_per_m2": -5.91, "asymmetry": 0.72}, "Ag2": {"Vzz_1e21_V_per_m2": -4.62, "asymmetry": 0.27}, "Ta": {"Vzz_1e21_V_per_m2": -4.51, "asymmetry": 0.1, "isotope": "181Ta", "quadrupole_coupling_size_MHz": 345, "highest_NQR_line_MHz": 73.9}, "Se1": {"Vzz_1e21_V_per_m2": 10.9, "asymmetry": 0.18}, "Se2": {"Vzz_1e21_V_per_m2": 8.02, "asymmetry": 0.04}, "Se3": {"Vzz_1e21_V_per_m2": -7.16, "asymmetry": 0.97}}}, "ground_state": {"method": "r²SCAN+rVV10", "program": "dft", "energy_above_hull_meV_per_atom": 18, "magnetic_order": "none"}, "notes_on_the_results": {"notes": ["Where the asymmetry is near 1, Vzz's sign and axis say little."]}, "run_times": {"this_property": ["r²SCAN+rVV10 single point with electric field gradients (16 atoms, 96 k-points): 24 s on 16 vCPUs (AMD EPYC)."]}}